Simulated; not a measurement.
{"formula": "Ba2Y3Te6", "space_group": "C2/m", "property": "relaxed structure and formation energy", "method": {"name": "r²SCAN+rVV10", "program": "dft"}, "notes": ["A learned potential took the relaxation's first steps, and DFT finished it. No distortion of lower symmetry was looked for, except any that an order of spins or orbitals brings, so the crystal may be unstable against one.", "The values with spin–orbit coupling rest on a further run, with no atom moved. All the others leave it out.", "The hull is built from a list of measured and predicted phases of these elements, in the same method. Most of those were relaxed by a learned potential and then loosely by DFT, which in a few left the potential's cell as it was.", "In our tests the cohesive energies of 22 transition metals missed by 0.4 eV per atom on average, and a compound carries its elements' errors in proportion.", "The states at the Fermi level are averaged over about 0.1 eV.", "A label such as Y1 counts that element's sites, in the structure's order.", "The formation energy is relative to bcc Ba, hcp Y (ferromagnetic in r²SCAN+rVV10, unlike the real metal; the moments lower that metal by about 40 meV per Y atom) and trigonal Te.", "Our list of phases has no other structure of this formula, so none was compared."], "structure": {"cell": {"a": 7.699, "b": 13.348, "c": 8.347, "beta": 108.01}, "sites": [["Ba", "4g", 0, 0.166, 0], ["Y", "2c", 0, 0, 0.5], ["Y", "4h", 0, 0.3317, 0.5], ["Te", "4i", 0.2659, 0, 0.2823], ["Te", "8j", 0.243, 0.1638, 0.7192]], "relaxed_in": "r²SCAN+rVV10", "before_relaxation": {"source": "a calculated one from the Alexandria database", "space_group": "C2/m", "cell": {"a": 7.757, "b": 13.444, "c": 8.434, "beta": 107.95}, "sites": [["Ba", "4g", 0, 0.166, 0], ["Y", "2c", 0, 0, 0.5], ["Y", "4h", 0, 0.3316, 0.5], ["Te", "4i", 0.2656, 0, 0.284], ["Te", "8j", 0.2419, 0.1643, 0.7177]]}}, "values": {"formation_energy_eV_per_atom": -1.824, "energy_above_hull_meV_per_atom": 28, "cohesive_energy_eV_per_atom": 4.78, "band_gap_eV": 0.0, "states_at_fermi_level_per_eV_per_atom": 0.3, "unenhanced_sommerfeld_coefficient_mJ_per_K2_per_mol_of_atoms": 0.72, "density_g_per_cm3": 5.32, "volume_Å3_per_atom": 37.08, "magnetic_order": "none", "formation_energy_with_spin_orbit_eV_per_atom": -1.815, "band_gap_with_spin_orbit_eV": 0.0, "states_at_fermi_level_with_spin_orbit_per_eV_per_atom": 0.3, "dimensions_of_bonding": 3, "is_polar": false, "nearest_neighbours_Å": {"Y–Te": 3.08, "Ba–Te": 3.42}, "neighbours": {"Ba": "6 Te at 3.42 Å [BaTe₆ octahedron, angles 82 to 99°]", "Y1": "6 Te (4 at 3.08 and 2 at 3.13 Å) [YTe₆ octahedron]", "Y2": "6 Te (2 at 3.08, 2 at 3.09 and 2 at 3.12 Å) [YTe₆ octahedron]", "Te1": "3 Y (2 at 3.09 and 1 at 3.13 Å) and 2 Ba at 3.42 Å", "Te2": "3 Y (2 at 3.08 and 1 at 3.12 Å) and 2 Ba at 3.42 Å"}, "lowest_mixture_of_other_formulas": [{"formula": "BaY2Te4", "space_group": "Pnma", "share_of_atoms": 0.424, "formation_energy_eV_per_atom": -1.85, "structure_is_from": "the Materials Project"}, {"formula": "Y5Te6", "space_group": "C2/m", "share_of_atoms": 0.333, "formation_energy_eV_per_atom": -1.663, "structure_is_from": "Alexandria"}, {"formula": "BaTe", "space_group": "Fm-3m", "share_of_atoms": 0.242, "formation_energy_eV_per_atom": -2.114, "structure_is_from": "the Materials Project"}], "energy_above_that_mixture_meV_per_atom": 28}, "notes_on_the_results": {"notes": ["Through its 6 Te, Ba shares edges with 3 Ba and 6 Y, and corners with 6 Y. Through its 6 Te, each Y shares edges with 4 Ba and 6 Y, and corners with 4 Ba.", "The relaxed crystal is itself among the listed phases, one from Alexandria.", "No lower state came from starting with parallel spins."], "on_the_method": {"known_error": "On compounds with a large volume per atom in our tests, it missed measured formation enthalpies by 0.06 eV per atom and volumes by 1.7% on average. Its competing phases and elements may have used any of our builds. Put on one zero, their energies agreed within 0.13 meV per atom in nine of ten, but about one magnetic run in fifty ended in another state."}}, "run_times": {"relaxation_and_ground_state": ["The learned potential PET-MAD, first guess at the structure, which DFT may not use (11 atoms): 14 s on 4 vCPUs (AMD EPYC).", "r²SCAN+rVV10 single point (11 atoms, 3×3×3 k-mesh, spin-polarised): 15 s on 4 vCPUs (AMD EPYC).", "r²SCAN+rVV10 single point, 3 runs (11 atoms, 100 k-points, light settings): from 10 s to 11 s (spin-polarised) on 16 vCPUs (AMD EPYC), summing to 31 s.", "r²SCAN+rVV10 relaxation, 2 runs (11 atoms): 15 s (100 k-points, 6 steps) and 19 s (240 k-points, 2 steps) on 16 vCPUs (AMD EPYC).", "r²SCAN+rVV10 single point with band energies (11 atoms, 108 k-points, bands at 196 k-points): 26 s on 16 vCPUs (AMD EPYC).", "r²SCAN+rVV10 single point with density of states (11 atoms, 48 k-points, 384-point k-mesh for the density of states): 15 s on 16 vCPUs (AMD EPYC).", "r²SCAN+rVV10+SOC single point with density of states (11 atoms, 48 k-points, 384-point k-mesh for the density of states): 50 s on 16 vCPUs (AMD EPYC).", "Together these used 44 vCPU-minutes."]}}